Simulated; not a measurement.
{"formula": "MgZnTe2", "space_group": "P-4m2", "property": "Seebeck coefficient against doping and temperature", "of": {"carriers": "holes"}, "method": {"name": "Boltzmann equation at a constant relaxation time, on r²SCAN's bands with spin–orbit coupling and without rVV10", "program": "The DFT code and BoltzTraP2 26.3.1", "known_error": "In our only tests with gaps over 1 eV in r²SCAN, on three oxides and TiCoSb, whose gaps reach 2.2 eV, it fell short of all 14 measured coefficients, typically by a third."}, "notes": ["BoltzTraP2 interpolated the bands from 166 k-points that symmetry leaves distinct, and misses further points near the edges by about 1 meV.", "Each mass is that of one parabolic band with as many holes and the same conductivity or Seebeck coefficient.", "The values without an axis are for grains of all orientations side by side.", "While one sign of carrier conducts, the coefficient depends on how the relaxation time changes with energy, and not on its length. The second set of values has scattering in proportion to the density of states, which in doped crystals missed measurements by more, nearly always falling short, and sometimes had the wrong sign.", "The highest power factor is sought among the dopings of 10¹⁷ to 10²¹ per cm³ that give the coefficient the carriers' own sign, and leave the Fermi level within 0.5 eV of the gap.", "Doping only moves the Fermi level in the static crystal's bands, which is crude at 10²¹ per cm³. Phonon drag and polarons are left out, and whether the crystal can be so doped or so heated isn't calculated.", "The remaining notes are on the crystal's structure and ground state.", "The gap in r²SCAN+rVV10 is typically 20 to 30% too narrow, by our tests.", "With spin–orbit coupling a gap in r²SCAN+rVV10 is usually too narrow, so it needn't be nearer the real one than the gap without."], "caution": "The crystal's structure or ground state is in some doubt; see the notes after the results.", "values": {"net_doping_per_cm3": [1e+18, 1e+19, 1e+20, 1e+21], "seebeck_coefficient_microvolt_per_K": {"300 K": [500, 306, 134, 39], "600 K": [600, 403, 214, 78], "900 K": [660, 462, 270, 112]}, "seebeck_coefficient_with_scattering_by_density_of_states_microvolt_per_K": {"300 K": [416, 231, 89, 15], "600 K": [531, 335, 156, 34], "900 K": [590, 393, 203, 55]}, "seebeck_coefficient_by_axis_microvolt_per_K": {"a": {"300 K": [499, 305, 134, 40], "600 K": [600, 403, 215, 79], "900 K": [661, 464, 271, 115]}, "c": {"300 K": [504, 309, 133, 38], "600 K": [600, 402, 214, 75], "900 K": [658, 460, 267, 106]}}, "conductivity_over_relaxation_time_1e18_per_ohm_m_s": {"300 K": [0.04, 0.39, 3.8, 32], "600 K": [0.037, 0.37, 3.6, 31], "900 K": [0.035, 0.35, 3.4, 30]}, "conductivity_over_relaxation_time_by_axis_1e18_per_ohm_m_s": {"a": {"300 K": [0.041, 0.4, 3.9, 32], "600 K": [0.038, 0.38, 3.7, 32], "900 K": [0.035, 0.35, 3.5, 31]}, "c": {"300 K": [0.038, 0.38, 3.7, 30], "600 K": [0.036, 0.35, 3.5, 29], "900 K": [0.033, 0.33, 3.2, 28]}}, "fermi_level_below_the_valence_band_top_eV": {"300 K": [-0.08, -0.01, 0.07, 0.29], "600 K": [-0.22, -0.1, 0.04, 0.28], "900 K": [-0.39, -0.21, -0.02, 0.26]}, "conductivity_mass_in_electron_masses": {"300 K": [0.71, 0.72, 0.74, 0.89], "600 K": [0.76, 0.76, 0.78, 0.91], "900 K": [0.81, 0.82, 0.83, 0.95]}, "seebeck_mass_in_electron_masses": {"300 K": [1.1, 1.1, 1.1, 1.3], "600 K": [1.1, 1.1, 1.2, 1.3], "900 K": [1.2, 1.2, 1.2, 1.4]}, "highest_power_factor_over_relaxation_time_1e10_W_per_m_K2_s": {"300 K": 6.9, "600 K": 20, "900 K": 38}, "doping_at_that_power_factor_per_cm3": {"300 K": 1e+20, "600 K": 4e+20, "900 K": 9e+20}, "seebeck_coefficient_at_that_power_factor_microvolt_per_K": {"300 K": 129, "600 K": 123, "900 K": 120}, "gap_of_these_bands_eV": 1.89}, "structure": {"cell": {"a": 4.409, "c": 6.319}, "sites": [["Mg", "1a", 0, 0, 0], ["Zn", "1c", 0.5, 0.5, 0.5], ["Te", "2g", 0, 0.5, 0.2651]], "relaxed_in": "r²SCAN+rVV10", "starting_structure": "a calculated one, made by putting other elements into a structure from the Materials Project or the Crystallography Open Database and relaxing it with the learned potential PET-OMat"}, "ground_state": {"method": "r²SCAN+rVV10", "program": "dft", "energy_above_hull_meV_per_atom": 21, "magnetic_order": "none"}, "notes_on_the_results": {"notes": ["The bands have a gap of 1.89 eV, against a gap of 2.15 eV without spin–orbit coupling.", "Within 0.3 eV of their top, the valence bands have maxima at Γ (one valley) and at Γ (one valley, 0.02 eV lower).", "The remaining notes are on the crystal's structure and ground state.", "Another structure of this formula, one from Alexandria in space group I-42d, lies 6 meV per atom below the crystal."]}, "run_times": {"this_property": ["r²SCAN single point, 2 runs (4 atoms): 5 s (72 k-points) and 7 s (294 k-points) on 4 vCPUs (AMD EPYC).", "r²SCAN single point with band energies, 2 runs (4 atoms, 72 k-points): 5 s (bands at 10 k-points) and 9 s (bands at 63 k-points) on 4 vCPUs (AMD EPYC).", "r²SCAN+SOC single point with band energies, 3 runs (4 atoms, 72 k-points): from 9 s (bands at 8 k-points) to 23 s (bands at 56 k-points) on 4 vCPUs (AMD EPYC), summing to 49 s.", "r²SCAN+SOC single point with band energies (4 atoms, 72 k-points, bands at 90 k-points): 12 s on 16 vCPUs (AMD EPYC).", "BoltzTraP2, band interpolation and Boltzmann transport (4 atoms, 12 bands, 166 irreducible k-points): 11 s on 4 vCPUs (AMD EPYC).", "BoltzTraP2, band interpolation and search for valleys (4 atoms, 12 bands, 166 irreducible k-points): 10 s on 4 vCPUs (AMD EPYC).", "Together these used 9.6 vCPU-minutes."]}}